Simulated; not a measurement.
{"formula": "CoO", "space_group": "I4/mmm", "property": "sound speeds, the Debye temperature, and rough estimates of the thermal conductivity", "method": {"name": "Christoffel's equation for sound, starting from the crystal as relaxed in MS2", "program": "VASP 6.6.1", "run_in": "MS2", "by_quantity": ["Debye temperature, longitudinal speed of sound, transverse speed of sound: MS2, from the elastic constants"], "in_general": "The elastic constants, from strained cells in the ground state's own method, give the speeds and the Debye temperature. Cahill's model gives the conductivity of a glass, and Slack's formula a rough one for the crystal, with no scattering calculated and the anharmonicity guessed from Poisson's ratio. In our test on 51 measured crystals, with r²SCAN's elastic constants, Slack's was typically off by a factor of 2.6, either way. The ground state's own program gives the stresses. Our own scripts fit the elastic constants to them, and apply the published formulas.", "caveats": ["The ground state's runs didn't search the filling of the open d or f shell, so a state of lower energy, perhaps with a gap, may have been missed.", "In our tests on magnetic metals, MS2's runs in VASP on one structure settled in states up to 0.17 eV per atom apart."]}, "structure": {"cell": {"a": 2.909, "c": 4.481}, "sites": [["Co", "2a", 0, 0, 0], ["O", "2b", 0, 0, 0.5]], "relaxed_in": "MS2", "starting_structure": "a measured one from the Crystallography Open Database"}, "values": {"longitudinal_sound_speed_of_a_polycrystal_in_km/s": 6.08, "shear_sound_speed_of_a_polycrystal_in_km/s": 3.02, "Debye_mean_of_the_sound_speeds_in_km/s": 3.34, "highest_sound_speed_in_any_direction_in_km/s": 7.07, "lowest_sound_speed_in_any_direction_in_km/s": 2.67, "acoustic_impedance_of_a_polycrystal_in_MRayl": 39.9, "Debye_temperature_from_the_elastic_constants_in_K": 470, "least_lattice_thermal_conductivity_at_300_K_by_Cahill's_model_in_W/(m_K)": 1.25, "lattice_thermal_conductivity_at_300_K_by_Slack's_formula_in_W/(m_K)": null}, "notes_on_the_results": {"notes": ["Sound, from the elastic constants by VASP's MS2: in a polycrystal 6.08 km/s lengthwise and 3.02 in shear, from a bulk modulus of 163 GPa, a shear modulus of 59.7 GPa and a density of 6.56 g/cm³. Its acoustic impedance is 39.9 MRayl.", "The three waves' speeds in km/s are 7.07, 3.02 and 2.67 along a; 5.20, 2.67 and 2.67 along c. Over all directions they range from 2.67 to 7.07.", "Debye temperature: 470 K, from a mean speed of 3.34 km/s, which is over the single crystal's directions and weights the slowest waves most.", "Cahill's model gives 1.25 W/(m K) at 300 K for the conductivity that its lattice would have as a glass, which is roughly the least that it could have.", "In MS2 it is a metal, whose electrons carry and scatter heat, so Slack's estimate is left out."]}, "run_times": {"this_calculation": ["The learned potential PET-OMat, finite-difference Hessian to precondition DFT's relaxation, 5 runs (4 atoms): 1 s each on 4 vCPUs (AMD EPYC), summing to 5 s.", "VASP, MS2 relaxation in a fixed cell for the elastic constants, 5 runs (4 atoms, 10,625 k-points, spin-polarised, 1 step): 5.3 to 38 min each on 32 vCPUs, summing to 1.7 h.", "Together these used 53 vCPU-hours."]}}